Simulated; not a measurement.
{"formula": "BaLa2ZnS5", "space_group": "I4/mcm", "property": "a calculation that gave no result", "of": {"calculation": "band gap's change with temperature"}, "method": {"name": "the non-adiabatic theory of Allen, Heine and Cardona, with r²SCAN's electrons and harmonic phonons from displaced atoms in a supercell", "program": "VASP 6.6.1, and our DFT code for the ground state and the response to a field"}, "notes": ["The remaining notes are on the crystal's structure and ground state.", "The gap in r²SCAN is typically 20 to 30% too narrow, by our tests."], "structure": {"cell": {"a": 8.009, "c": 13.671}, "sites": [["Ba", "4a", 0, 0, 0.25], ["La", "8h", 0.1632, 0.6632, 0], ["Zn", "4b", 0, 0.5, 0.25], ["S", "4c", 0, 0, 0], ["S", "16l", 0.1495, 0.6495, 0.3633]], "relaxed_in": "r²SCAN", "starting_structure": "a measured one from the Crystallography Open Database"}, "ground_state": {"method": "r²SCAN", "program": "our DFT code", "energy_above_hull_meV_per_atom": 0, "magnetic_order": "none"}, "notes_on_the_results": {"notes": ["In VASP's runs for the vibrations, its electrons didn't reach self-consistency within our tolerance and number of steps."]}, "run_times": {"this_calculation": ["Our DFT code, r²SCAN single point, 8 runs (18 atoms): from 11 s (32 k-points) to 17 s (5×5×5 k-mesh) on 4 vCPUs (AMD EPYC), summing to 2.1 min.", "Our DFT code, r²SCAN DFPT permittivity and Born charges with their ground state (18 atoms, 32 k-points, further k-points of its own for the field's response): 27 s on 16 vCPUs (AMD EPYC).", "The learned potential PET-MAD, relaxation, and quasi-harmonic phonons in supercells (18-atom unit cell): 3.4 min on 4 vCPUs (AMD EPYC).", "Our DFT code, r²SCAN single point with band energies, 7 runs (18 atoms, 3×3×3 k-mesh, bands at 32 k-points): 9 to 12 s each on 16 vCPUs (AMD EPYC), summing to 72 s.", "The learned potential PET-OMat, relaxation, and quasi-harmonic phonons in supercells (18-atom unit cell): 2.5 min on 4 vCPUs (AMD EPYC)."]}}